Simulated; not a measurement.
{"formula": "Nd3CuSnS7", "space_group": "P6_3", "property": "surface energy and band edges", "of": {"face": "(1 0 -1 0)", "termination": "half a plane of Cu, with S at 0.76 Å beneath it as cut"}, "method": {"name": "r²SCAN on a slab, with HSE06 for the band edges that are marked so", "program": "our DFT code", "known_error": "In our tests on ten faces, ionisation energies were on average 0.4 eV off in HSE06 and 0.8 in r²SCAN, and up to 1.1 and 1.7 too low (MgO), and seven faces' affinities 0.3 and 0.4 eV off on average, and up to 0.9 and 1.2; the surface energy is untested."}, "notes": ["The band edges are the crystal's own, and leave out the face's states in the gap.", "The cut leaves half of one plane on each side, and a face that ends in a whole plane can have very different values.", "The cut breaks 9.6 Nd–S (2.80 to 3.15 Å) and 3.2 Cu–S (2.24 Å) bonds per nm², besides 6.4 Nd–Cu (3.20 Å) contacts, for the two new faces together.", "The band edges leave out the 4f levels of Nd, which may really lie in the gap and set the ionisation energy or the affinity.", "The slab is bare and stoichiometric. A learned potential (PET-OMat) chose its cut and starting positions, from which r²SCAN relaxed it, with its middle held. A reconstruction may have been missed.", "The values leave out spin–orbit coupling.", "The remaining notes are on the crystal's structure and ground state.", "Nd is calculated as trivalent, with its 4f electrons held in the core, so their moment and levels are left out. Its PAW file is pslibrary's, regenerated with an added f projector that was set by agreement with VASP.", "r²SCAN puts Cu's and Ag's filled d levels too high, so such a compound's gap is typically 0.6 to 1.1 eV too narrow, and can close.", "The ground state's values with spin–orbit coupling are our DFT code's without it, plus the changes that VASP finds in r²SCAN, since our DFT code can't add it with our PAW files that hold 4f electrons in the core."], "caution": "Some of these results are doubtful; see the notes after them.", "structure": {"cell": {"a": 10.079, "c": 6.232}, "sites": [["Nd", "6c", 0.144, 0.3589, 0], ["Cu", "2a", 0, 0, 0.0827], ["Sn", "2b", "1/3", "2/3", 0.4294], ["S", "2b", "1/3", "2/3", 0.8096], ["S", "6c", 0.0875, 0.568, 0.26], ["S", "6c", 0.1054, 0.2545, 0.5607]], "relaxed_in": "r²SCAN", "starting_structure": "a calculated one from the Materials Project", "slab": {"atoms": 72, "thickness_A": 26.2, "surface_cell": {"a": 6.23, "b": 10.08, "gamma": 90.0}}}, "values": {"surface_energy_J_per_m2": 0.68, "ionisation_energy_eV": 5.71, "electron_affinity_eV": 3.68, "ionisation_energy_hse06_eV": 6.2, "electron_affinity_hse06_eV": 3.45, "gap_at_face_eV": 1.69, "filled_surface_states_above_valence_top_eV": 0.34, "tensile_surface_stress_averaged_over_directions_N_per_m": -0.2, "outer_atoms_move_out_from_slab_middle_A": {"Cu": -0.85}}, "ground_state": {"method": "r²SCAN", "program": "our DFT code", "energy_above_hull_meV_per_atom": 0, "magnetic_order_without_4f_moments": "none"}, "notes_on_the_results": {"notes": ["Relaxing forms new Cu–S bonds of 2.23 Å in place of severed ones.", "It moves Cu atoms by up to 1.5 Å, so the values are of a face that has rearranged, and may no longer end as it was cut.", "Another cut of this face gives 0.62 J/m²."]}, "run_times": {"this_property": ["The learned potential PET-OMat, first guess at the structure, which DFT may not use (24 atoms): 8 s on 4 vCPUs (Intel Xeon).", "The learned potential PET-OMat, screening and relaxations of candidate slabs, 4 runs (at most 128 atoms): from 65 s (1 face) to 7.5 min (13 faces) on 16 vCPUs, summing to 13 min.", "Our DFT code, r²SCAN relaxation in a fixed cell, 14 runs (cell with vacuum): from 28 s (48 atoms, 6 k-points, 4 steps) to 15 min (144 atoms, 12 k-points, 7 steps) on 16 vCPUs, summing to 36 min.", "Our DFT code, r²SCAN single point, 26 runs: from 14 s (48 atoms, 16 k-points) to 17 min (144 atoms, 24 k-points, cell with vacuum) on 16 vCPUs, summing to 63 min.", "Our DFT code, r²SCAN single point, 7 runs: from 16 s (24 atoms, 16 k-points) to 90 s (24 atoms, 40 k-points) on 4 vCPUs, summing to 4.7 min.", "Our DFT code, r²SCAN single point with band energies, 4 runs (8 k-points, bands at 14 k-points, cell with vacuum): from 93 s (72 atoms) to 3.1 min (96 atoms) on 16 vCPUs (AMD EPYC), summing to 9.1 min.", "Our DFT code, r²SCAN single point with band energies, 2 runs (24 atoms, bands at 1 k-point): 17 s (16 k-points) and 26 s (36 k-points) on 4 vCPUs (AMD EPYC).", "Our DFT code, HSE06 single point with band energies (24 atoms, 36 k-points, bands at 2 k-points): 2.2 min on 32 vCPUs (AMD EPYC).", "Our DFT code, HSE06 single point, 4 runs (cell with vacuum): from 19 min (48 atoms, 4 k-points) to 30 min (72 atoms, 2 k-points) on 16 vCPUs (AMD EPYC), summing to 90 min.", "Our DFT code, HSE06 single point, 2 runs (cell with vacuum): 12 min (72 atoms, 2 k-points) and 2.1 h (96 atoms, 4 k-points) on 32 vCPUs (AMD EPYC).", "Together these used 130 vCPU-hours.", "These runs were for 8 cuts of its faces together."]}}